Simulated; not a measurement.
{"formula": "La2PdAu4Ga3", "space_group": "P-4m2", "property": "Bader charges", "method": {"name": "r²SCAN, with Bader's analysis of the density", "program": "our DFT code", "known_error": "In our tests on over 100 crystals, our DFT code's and VASP's mean charges of an element differed by 0.01 e in the median, and by about 0.3 e at most, in perchlorates, where our DFT code's match a calculation with all the electrons."}, "notes": ["Sites are numbered by element in the order of the structure's list, and are given only where an element's atoms differ by 0.05 e or more.", "A Bader charge is not an oxidation state: in a salt it's usually smaller, and in an alloy it also counts how the atoms share the space.", "Our own script averages the atoms' charges, and gives any maximum of the density on a bond between two like atoms of a non-metal or metalloid to those atoms.", "Electrons between the atoms, as in an electride, count as an atom's unless the density has a maximum there.", "The values leave out spin–orbit coupling."], "values": {"mean_charges_e": {"La": 1.68, "Pd": -0.4, "Au": -0.99, "Ga": 0.33}, "charges_of_unlike_sites_e": {"Au1": -0.9, "Au2": -0.92, "Au3": -1.07, "Ga1": 0.26, "Ga2": 0.37}, "mean_basin_volumes_Å3": {"La": 22.4, "Pd": 19.8, "Au": 24.5, "Ga": 15.6}}, "structure": {"cell": {"a": 4.411, "c": 10.765}, "sites": [["La", "2g", 0, 0.5, 0.244], ["Pd", "1a", 0, 0, 0], ["Au", "1c", 0.5, 0.5, 0.5], ["Au", "1d", 0, 0, 0.5], ["Au", "2g", 0, 0.5, 0.8591], ["Ga", "1b", 0.5, 0.5, 0], ["Ga", "2g", 0, 0.5, 0.6267]], "relaxed_in": "r²SCAN", "starting_structure": "a calculated one from the Alexandria database"}, "ground_state": {"method": "r²SCAN", "program": "our DFT code", "energy_above_hull_meV_per_atom": 75, "magnetic_order": "none"}, "run_times": {"this_property": ["Our DFT code, r²SCAN single point with Bader charges (10 atoms, 432 k-points): 57 s on 4 vCPUs (Intel Xeon)."]}}